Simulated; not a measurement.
{"formula": "Sr2ZrNbO6", "space_group": "P4/mmm", "property": "band gap", "method": {"name": "HSE06, without phonons or spin–orbit coupling", "program": "dft", "known_error": "In our tests HSE06 left no gap in two magnets that are measured to have one of about 1 eV or more."}, "notes": ["The calculation keeps the crystal's symmetry, so it could miss a gap that needs orbitals or charges to order, or atoms to pair.", "Spin–orbit coupling, which is left out, can open a gap in a partly filled 4d or 5d shell.", "An atomic sphere holds only a third to three quarters of a 4d or 5d ion's spin.", "The remaining notes are on the crystal's structure and ground state.", "Without a U, r²SCAN can turn an insulating oxide or halide with moments into a metal.", "r²SCAN can give a metal moments that are too large, or that the real one lacks, and can choose the wrong order."], "structure": {"cell": {"a": 4.092, "c": 8.201}, "sites": [["Sr", "2g", 0, 0, 0.2533], ["Zr", "1c", 0.5, 0.5, 0], ["Nb", "1d", 0.5, 0.5, 0.5], ["O", "2e", 0, 0.5, 0.5], ["O", "2f", 0, 0.5, 0], ["O", "2h", 0.5, 0.5, 0.2546]], "relaxed_in": "r²SCAN", "starting_structure": "a calculated one from the Alexandria database"}, "values": {"band_gap_eV": 0.0, "sizes_of_the_largest_moments_within_atomic_spheres_μB": {"Nb": 0.25}}, "ground_state": {"method": "r²SCAN", "program": "dft", "energy_above_hull_meV_per_atom": 47, "band_gap_eV": 0.0, "magnetic_order": "antiferromagnetic"}, "run_times": {"this_property": ["HSE06 single point with band energies, 2 runs (20 atoms, 50 k-points, bands at 3 k-points, spin-polarised): 2.1 to 3.0 min each on 16 vCPUs.", "PBEsol+U single point (20 atoms, 16 k-points, spin-polarised): 12 s on 4 vCPUs (Intel Xeon).", "PBEsol+U search for the lowest filling of the orbitals (20 atoms, 16 k-points, spin-polarised, light settings): 2.8 min on 4 vCPUs (Intel Xeon).", "PBEsol+U single point (20 atoms, 16 k-points, spin-polarised): 10 s on 4 vCPUs (Intel Xeon).", "Together these used 95 vCPU-minutes."]}}